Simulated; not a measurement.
{"formula": "AlSiP", "space_group": "P3m1", "property": "point defect", "of": {"defect": "N on P's site", "site": ["P", "1b", "1/3", "2/3", 0.0863]}, "method": {"name": "r²SCAN supercell at one k-point, searched from several starting structures in PBEsol, corrected for its size, and set against HSE06's band edges", "program": "VASP 6.6.1, with our DFT code for the band edges and the permittivity, and pydefect 0.10.1 for the correction", "known_error": "This sort of defect wasn't checked systematically, but donors' levels deeper than 0.1 eV were 0.4 eV from measured ones on average, and anion vacancies' 0.6 eV; formation energies were 0.5 eV off for Schottky and Frenkel pairs, nearly all in halides, and a like calculation of neutral oxygen vacancies was 0.8 eV off."}, "notes": ["An electron that might trap itself beside it wasn't sought. Only the nearest neighbours are listed, so longer bonds may be left out.", "The remaining notes are on the crystal's structure and ground state.", "The gap in r²SCAN is typically 20 to 30% too narrow, by our tests."], "caution": "Some of these results are doubtful; see the notes after them.", "structure": {"cell": {"a": 3.865, "c": 9.527}, "sites": [["Al", "1a", 0, 0, 0], ["Al", "1b", "1/3", "2/3", 0.3331], ["Si", "1a", 0, 0, 0.7401], ["Si", "1c", "2/3", "1/3", 0.6586], ["P", "1b", "1/3", "2/3", 0.0863], ["P", "1c", "2/3", "1/3", 0.4181]], "relaxed_in": "r²SCAN", "starting_structure": "a calculated one from the Alexandria database"}, "values": {"host_band_gap_eV": 1.65, "stable_charges": [0], "transition_levels": [], "formation_energy_with_fermi_level_at_valence_band_top_eV": {"0": 1.78}, "formation_energy_with_fermi_level_in_mid_gap_eV": 1.78, "growth_for_these_energies": {"favours_the_defect": "most", "chemical_potentials_from_elements_at_0_K_eV": {"N": -2.25, "P": -0.47}, "in_equilibrium_with": ["the phases into which the crystal would decompose, in its place", "solid AlP from the Materials Project", "solid AlN from the Materials Project"]}}, "ground_state": {"method": "r²SCAN", "program": "our DFT code", "energy_above_hull_meV_per_atom": 58, "magnetic_order": "none"}, "notes_on_the_results": {"notes": ["Charges from +2 to −2 were calculated, in a supercell of 54 atoms whose images lie 11.6 Å apart. There, at one mean-value k-point, away from Γ, VASP relaxed 18 defect structures with PBEsol, and then, with r²SCAN, the best at each charge that the defect held. A relaxation stops, often at its first step in the second functional, once it is predicted to gain under 4 meV more in the first or 8 meV in the second, and that gain is counted. One that runs out of steps may have up to 50 meV left. The size correction (after Kumagai and Oba) uses a static permittivity of 10.3 to 10.5 by axis. Of two sites it is on the one that is lowest at a charge of 0, by 0.07 eV in PBEsol. Its other charges were started only there, and on another site its levels may differ.", "Aligned by the mean electrostatic potential, HSE06's valence-band top lies 0.30 eV below r²SCAN's, and its conduction-band bottom 0.05 eV above r²SCAN's, whose gap is 1.30 eV with the supercell's settings. Unless it is said below, a deep level stays put while those edges move, so its depth changes by that edge's shift.", "The defect is neutral at every Fermi level, with no level in the gap.", "At a charge of 0, it has 4 Al at 1.97 to 2.03 Å, where P had 4 Al at 2.35 to 2.38 Å.", "These energies put the crystal 58 meV per atom above its competing phases of other formulas, so it is taken as level with them, which narrows the chemical potentials' range or fixes them.", "With the Fermi level at the valence-band top, the formation energy is 4.50 eV at a charge of +2 and 4.96 eV at +1. By these runs those charges are never stable, and in a larger cell the defect may not keep them.", "N₂ is taken as no richer than at 1000 K and 1 bar, and all else is at 0 K. No growth is in equilibrium with so unstable a crystal. Its own atoms' chemical potentials are on average 0.06 eV higher than those that are used, and one element's may be many times that, which would shift the formation energies, but not the levels."]}, "run_times": {"this_property": ["Our DFT code, r²SCAN single point (6 atoms, 72 k-points): 5 s on 4 vCPUs (AMD EPYC).", "Our DFT code, HSE06 single point with band energies (6 atoms, 144 k-points, bands at 1 k-point): 23 s on 16 vCPUs (AMD EPYC).", "Our DFT code, r²SCAN single point with band energies (6 atoms, 144 k-points, bands at 4 k-points): 4 s on 4 vCPUs (AMD EPYC).", "Our DFT code, r²SCAN DFPT Γ-point phonons, permittivity and Born charges with their ground state (6 atoms, 144 k-points, 576-point k-mesh for the density and further k-points of its own for the field's response): 17 s on 16 vCPUs (AMD EPYC).", "pydefect, finite-size charge corrections, 15 runs: 2 to 3 s each on 4 vCPUs (AMD EPYC), summing to 33 s.", "Its runs, timed or not, include those on the perfect crystal, and any on an element, but not those behind its hull of competing phases."]}}